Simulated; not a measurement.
{"material": "amorphous Ta₀.₈La₀.₂O₂.₃ on GaN", "family": "amorphous insulators on GaN and silicon carbide", "design": {"channel": "GaN", "host": "Ta", "guest": "La", "share": 0.2, "nitrogen": 0}, "what": "one cell of amorphous Ta₀.₈La₀.₂O₂.₃", "formula": "La6Ta24O69", "method": "Quenched from the melt with the learned potential PET-MAD, which also gave the vibrations, and relaxed with its cell in r²SCAN (our DFT code). The gap with vibrations is from one snapshot, so its difference from the gap at rest is noisy. A gap is at Γ. It passes over one filled level for every 20 anions, and up to as many empty ones that are spread over fewer than ten atoms. The optical permittivity is from r²SCAN in VASP.", "check_against_measurements": {"summary": "Barriers for holes were compared with 18 photoemission values from three groups, mostly of simple oxides on GaN. A change of insulator within one group's values was 0.63 eV off, against 1.03 eV for predicting no change, but among the metal oxides alone it was hardly better than predicting no change. Barriers for electrons failed the same check (1.6 eV off, no better than no change), and oxynitrides, the interface's own dipole and the other properties are unchecked.", "properties": {"barrier for holes": {"bar": "missed, with an error in a change of 0.63 eV, where 0.5 was allowed and predicting no change gives 1.03", "least_change_taken_as_resolved": "0.65 eV"}}, "failed": {"barrier for electrons": "an error in a change of 1.63 eV, against a bar of 0.50 and 1.60 for predicting no change"}}, "known_limit": "Against 12 measured cases on GaN and SiC, ten of this method's conduction edges were within about 0.8 eV, as often high as low. MgO's was about 3 eV too low, and that of an oxide of Al and Ti 1.5 eV too high. So a change in the barrier for electrons between insulators was no better than predicting none.", "caveats": ["By our own rule, a cell is partly crystallised if its cations' strongest Bragg peak is over half a perfect crystal's. Glassy ones have 0.15 to 0.4 of it, and some lie between.", "The hybrid's gaps of these glasses can miss those of real films by about 2 eV either way. Silica's is 9.9 eV against a measured 8.9 (Afanas'ev and Stesmans, 2000), and MgO's barriers on GaN are 2.3 eV for holes and 0.1 for electrons, against a measured 1.2 and 2.8 (Supardan and colleagues, 2019)."], "quench_ps": 14.1, "partly_crystallised": false, "density_g_cm3": 6.784, "optical_permittivity_zz": 3.8, "gap_ev": {"r2scan": 4.102, "hse06": 5.153, "dielectric_dependent_pbe0": 6.04, "dielectric_dependent_pbe0_with_vibrations": 5.913}, "cations": {"La": {"anions_around": 8.0, "median_bond_angstrom": 2.554}, "Ta": {"anions_around": 5.583, "median_bond_angstrom": 1.943}}, "largest_force_left_ev_angstrom": 0.058, "structure_from_learned_potential": {"lattice_angstrom": [[11.572, 0.0, 0.0], [0.0, 11.572, 0.0], [0.0, 0.0, 11.572]], "sites_fractional": [["O", 0.082, 0.8604, 0.3277], ["Ta", 0.3364, 0.9765, 0.2887], ["O", 0.7971, 0.5468, 0.4594], ["O", 0.8304, 0.9667, 0.9371], ["Ta", 0.4333, 0.5794, 0.0378], ["O", 0.7826, 0.7447, 0.1468], ["O", 0.4081, 0.1885, 0.0847], ["Ta", 0.7772, 0.648, 0.7643], ["O", 0.2862, 0.1049, 0.3753], ["O", 0.6146, 0.5888, 0.0457], ["Ta", 0.9169, 0.6589, 0.4663], ["O", 0.1948, 0.4229, 0.5668], ["O", 0.831, 0.5003, 0.8285], ["O", 0.9038, 0.7056, 0.8671], ["O", 0.798, 0.4502, 0.2533], ["Ta", 0.9472, 0.0846, 0.6426], ["Ta", 0.2167, 0.5754, 0.5852], ["Ta", 0.4589, 0.301, 0.2005], ["O", 0.6233, 0.5984, 0.7472], ["Ta", 0.7467, 0.2923, 0.1737], ["O", 0.7904, 0.0933, 0.7374], ["O", 0.059, 0.851, 0.8962], ["O", 0.0234, 0.1073, 0.315], ["La", 0.1104, 0.6364, 0.9119], ["O", 0.3203, 0.821, 0.3168], ["O", 0.4502, 0.4178, 0.0765], ["O", 0.8878, 0.5447, 0.0726], ["O", 0.6197, 0.1175, 0.5239], ["O", 0.7931, 0.2097, 0.3199], ["O", 0.5286, 0.9951, 0.7157], ["O", 0.3143, 0.3363, 0.2501], ["O", 0.6052, 0.3821, 0.2558], ["La", 0.6831, 0.9202, 0.607], ["O", 0.6551, 0.9628, 0.1036], ["O", 0.3702, 0.8152, 0.7564], ["O", 0.2107, 0.2514, 0.8695], ["O", 0.9629, 0.6122, 0.3094], ["O", 0.0479, 0.0121, 0.5271], ["O", 0.4918, 0.208, 0.3395], ["O", 0.6519, 0.6145, 0.2834], ["Ta", 0.9758, 0.9552, 0.3897], ["Ta", 0.7367, 0.5854, 0.1438], ["La", 0.1733, 0.2497, 0.4681], ["O", 0.4593, 0.6665, 0.8968], ["O", 0.067, 0.6354, 0.5139], ["O", 0.1176, 0.4971, 0.1721], ["Ta", 0.8885, 0.4174, 0.9521], ["O", 0.8323, 0.0358, 0.5027], ["Ta", 0.9814, 0.455, 0.2463], ["Ta", 0.732, 0.8831, 0.2178], ["O", 0.047, 0.435, 0.9415], ["O", 0.2362, 0.9849, 0.1572], ["O", 0.8707, 0.2642, 0.8906], ["O", 0.8552, 0.9749, 0.2644], ["O", 0.0335, 0.3744, 0.3677], ["O", 0.2252, 0.0018, 0.9085], ["O", 0.8816, 0.8145, 0.4381], ["Ta", 0.4758, 0.6788, 0.7304], ["La", 0.2225, 0.3538, 0.0473], ["O", 0.8889, 0.2301, 0.5741], ["O", 0.7382, 0.8091, 0.7826], ["O", 0.3618, 0.2208, 0.5553], ["La", 0.1861, 0.6798, 0.2716], ["O", 0.4509, 0.9833, 0.9487], ["O", 0.3984, 0.6504, 0.1741], ["O", 0.9106, 0.912, 0.6775], ["O", 0.1558, 0.6282, 0.7277], ["Ta", 0.1656, 0.1242, 0.7957], ["O", 0.4675, 0.9977, 0.1995], ["O", 0.6427, 0.8555, 0.3436], ["O", 0.4413, 0.9666, 0.4412], ["O", 0.6321, 0.1313, 0.9307], ["O", 0.5367, 0.5354, 0.4615], ["O", 0.0919, 0.1817, 0.6559], ["Ta", 0.6628, 0.4776, 0.3927], ["O", 0.738, 0.3862, 0.0415], ["Ta", 0.4553, 0.1281, 0.4716], ["O", 0.6867, 0.3405, 0.4861], ["Ta", 0.5289, 0.0713, 0.0619], ["O", 0.2883, 0.6353, 0.4464], ["O", 0.3746, 0.5818, 0.6606], ["O", 0.2928, 0.0631, 0.7103], ["O", 0.5433, 0.7645, 0.6032], ["O", 0.9302, 0.3154, 0.1525], ["Ta", 0.397, 0.9669, 0.7935], ["Ta", 0.7866, 0.1223, 0.8997], ["Ta", 0.9786, 0.1359, 0.1593], ["Ta", 0.909, 0.87, 0.8339], ["O", 0.2819, 0.5428, 0.9851], ["La", 0.4806, 0.7213, 0.4016], ["O", 0.1068, 0.1914, 0.0928], ["O", 0.6127, 0.1995, 0.1453], ["O", 0.8229, 0.1517, 0.0823], ["O", 0.0057, 0.0613, 0.8083], ["O", 0.8505, 0.6675, 0.6271], ["Ta", 0.1466, 0.9237, 0.034], ["O", 0.1719, 0.7705, 0.0741], ["Ta", 0.7608, 0.1961, 0.4773], ["O", 0.007, 0.987, 0.0881]]}, "structure_after_r2scan": {"lattice_angstrom": [[11.499, 0.064, 0.105], [0.064, 11.986, -0.011], [0.105, -0.011, 11.153]], "sites_fractional": [["O", 0.0783, 0.8544, 0.3209], ["Ta", 0.3311, 0.9777, 0.2966], ["O", 0.7895, 0.5565, 0.4719], ["O", 0.8192, 0.9674, 0.9382], ["Ta", 0.4347, 0.5759, 0.0388], ["O", 0.7755, 0.752, 0.1378], ["O", 0.405, 0.1999, 0.0868], ["Ta", 0.7822, 0.6339, 0.7661], ["O", 0.2832, 0.1065, 0.3842], ["O", 0.6221, 0.5793, 0.0483], ["Ta", 0.9162, 0.6598, 0.466], ["O", 0.1943, 0.4337, 0.5705], ["O", 0.8358, 0.49, 0.8235], ["O", 0.8839, 0.6971, 0.889], ["O", 0.7933, 0.4513, 0.2521], ["Ta", 0.9484, 0.0803, 0.6422], ["Ta", 0.2158, 0.5809, 0.588], ["Ta", 0.456, 0.305, 0.209], ["O", 0.6292, 0.5901, 0.7328], ["Ta", 0.7416, 0.3001, 0.1703], ["O", 0.7938, 0.098, 0.7368], ["O", 0.0376, 0.8487, 0.9041], ["O", 0.022, 0.0958, 0.3252], ["La", 0.0979, 0.6356, 0.9264], ["O", 0.3232, 0.8244, 0.3187], ["O", 0.447, 0.4195, 0.0793], ["O", 0.8875, 0.5355, 0.0684], ["O", 0.622, 0.1212, 0.52], ["O", 0.8123, 0.2111, 0.3106], ["O", 0.5327, 0.988, 0.7087], ["O", 0.3102, 0.3426, 0.2653], ["O", 0.6023, 0.3828, 0.2611], ["La", 0.6831, 0.9151, 0.5897], ["O", 0.6489, 0.9736, 0.1056], ["O", 0.3809, 0.8097, 0.7633], ["O", 0.2135, 0.2345, 0.8681], ["O", 0.9436, 0.6121, 0.2984], ["O", 0.0456, 0.9848, 0.5381], ["O", 0.4856, 0.2121, 0.3479], ["O", 0.6533, 0.6141, 0.2894], ["Ta", 0.9746, 0.9485, 0.3919], ["Ta", 0.7433, 0.596, 0.1458], ["La", 0.1851, 0.2712, 0.4543], ["O", 0.4744, 0.6643, 0.9007], ["O", 0.0748, 0.6369, 0.4919], ["O", 0.117, 0.5086, 0.1628], ["Ta", 0.8957, 0.4026, 0.9466], ["O", 0.8344, 0.036, 0.4977], ["Ta", 0.9785, 0.4612, 0.2342], ["Ta", 0.7281, 0.8871, 0.214], ["O", 0.054, 0.4304, 0.934], ["O", 0.2328, 0.9797, 0.157], ["O", 0.8829, 0.2581, 0.8806], ["O", 0.8548, 0.9665, 0.2612], ["O", 0.0282, 0.3799, 0.3589], ["O", 0.2239, 0.9884, 0.8982], ["O", 0.8764, 0.8102, 0.4456], ["Ta", 0.4835, 0.6756, 0.7276], ["La", 0.2293, 0.3548, 0.0371], ["O", 0.8934, 0.2223, 0.5714], ["O", 0.7315, 0.7923, 0.7751], ["O", 0.3604, 0.2255, 0.5679], ["La", 0.1869, 0.6847, 0.2757], ["O", 0.4501, 0.9966, 0.9478], ["O", 0.4001, 0.6467, 0.1801], ["O", 0.8961, 0.9148, 0.6874], ["O", 0.1453, 0.6354, 0.7299], ["Ta", 0.1711, 0.1172, 0.7804], ["O", 0.46, 0.0104, 0.2033], ["O", 0.6429, 0.8578, 0.3488], ["O", 0.4384, 0.9729, 0.4485], ["O", 0.6329, 0.1392, 0.9297], ["O", 0.5326, 0.5304, 0.4674], ["O", 0.0998, 0.1711, 0.6368], ["Ta", 0.6647, 0.4772, 0.4015], ["O", 0.7347, 0.3723, 0.0258], ["Ta", 0.4514, 0.1288, 0.4825], ["O", 0.6985, 0.3393, 0.486], ["Ta", 0.526, 0.0829, 0.0631], ["O", 0.2957, 0.6376, 0.4472], ["O", 0.3721, 0.5852, 0.6694], ["O", 0.2993, 0.0466, 0.6952], ["O", 0.5451, 0.7596, 0.5944], ["O", 0.9268, 0.3259, 0.1352], ["Ta", 0.3995, 0.9592, 0.7907], ["Ta", 0.7899, 0.1244, 0.9047], ["Ta", 0.9797, 0.1502, 0.1719], ["Ta", 0.8852, 0.8571, 0.8411], ["O", 0.2849, 0.5466, 0.9804], ["La", 0.482, 0.7146, 0.3934], ["O", 0.1152, 0.2158, 0.1338], ["O", 0.61, 0.2042, 0.1522], ["O", 0.8253, 0.1571, 0.0825], ["O", 0.013, 0.0653, 0.8061], ["O", 0.8834, 0.657, 0.6399], ["Ta", 0.1413, 0.9243, 0.0303], ["O", 0.1659, 0.7739, 0.0742], ["Ta", 0.7656, 0.1957, 0.4735], ["O", 0.0144, 0.0185, 0.0797]]}, "run_times": ["r²SCAN and HSE06 on the channel's crystal in our DFT code (4 atoms): 11 s on 16 vCPUs (Intel Xeon).", "melt, quench and vibrations of the glass with PET-MAD, 6 runs (99 atoms): 1,501 to 2,446 s each on 4 vCPUs (AMD EPYC).", "r²SCAN relaxation of the glass in our DFT code, 6 runs (99 atoms): 170 to 598 s each on 16 vCPUs (AMD EPYC, Intel Xeon).", "levels of the glass in our DFT code, once with HSE06 and twice with dielectric-dependent PBE0, 6 runs (99 atoms): 294 to 474 s each on 16 vCPUs (AMD EPYC, Intel Xeon).", "melt and quench of the insulator on the channel with PET-MAD, 10 runs (276 atoms): 881 to 4,053 s each on 16 vCPUs (AMD EPYC, Intel Xeon).", "r²SCAN relaxation of the stack in our DFT code, 10 runs (366 atoms): 393 to 1,112 s each on 16 vCPUs (AMD EPYC, Intel Xeon)."]}